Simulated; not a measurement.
{"fragment": "AlH2(N(CH3)2)", "formula": "AlC2H8N", "face": "D0₂₃-ZrAl₃(110)", "about": "Part of a network of reactions for the thermal atomic layer deposition of ZrAl3 on itself. The slab was cut from the crystal at rev-vdW-DF2's lattice (a = 4.007, c = 17.296 Å), and is 8.6 Å thick, with its lowest 57% of atoms held and Al outermost. In rev-vdW-DF2 it had the lowest surface energy of 26 endings of 5 low-index faces that aren't polar, each in its smallest cell, at chemical potentials midway between those of the film's equilibria with its two neighbouring solids. In rev-vdW-DF2's tests of this slab with Cl, CO and an adatom, a finer k-mesh than the energies' moved an energy of adsorption by up to 0.03 eV (1.9%), a wider cell (where the site was the same) by 0.01 eV (0.7%), and more held layers by 0.05 eV (3.6%), where the percentages are of those energies' mean size. The film is taken to be this form of the crystal, though it may grow in another, or be amorphous.", "method": "Plane-wave PAW DFT. rev-vdW-DF2 made the structures and vibrations, from starts that learned potentials proposed, and r²SCAN+rVV10, optB88-vdW and RPBE are single points on those structures. optB88-vdW is close kin to rev-vdW-DF2, so their agreement shows little, and RPBE has no dispersion, so it binds large fragments too weakly. A star marks what is adsorbed. Each fragment is alone in its cell on a clean face, where a film that grows is crowded and rough. Energies are electronic, with no zero-point energy unless they say so. The slab is Al66Zr18, with its lowest 48 atoms held, in a cell of 1.47 nm² by 25 Å, with a dipole correction. Its k-mesh is 2×2 shifted for structures and 3×3 shifted for energies, which are extrapolated from a Gaussian smearing of 0.2 eV. Each energy had a search for lower electronic states. rev-vdW-DF2's also tested for a magnet, and the other methods have spin only where it found one. Free molecules and solids were relaxed in rev-vdW-DF2 too, in cells and meshes of their own, and each method has one cutoff for them and the slab. Atoms count as bonded within 1.22 times the sum of their covalent radii plus 0.1 Å, and hollows of different stacking aren't told apart. Wavenumbers are with the slab held still, so by the reduced mass the stretch of a bond to one of its atoms is too low, by up to about half where that atom is much the lighter.", "search": "The learned potential PET-MAD relaxed 112 starts, which were made by docking it at random sites. It then tried 64 changes to the lowest. Another learned potential relaxed 144 more starts. DFT relaxed 5 of the proposed structures.", "known_errors": ["Against 9 binding energies of H, O and small molecules on Ru, Rh and Ir, derived from measurements, the mean absolute error was 0.33 eV (29% of the mean size) in rev-vdW-DF2, 0.49 (43%) in r²SCAN+rVV10, 0.33 (29%) in optB88-vdW and 0.29 (25%) in RPBE. In rev-vdW-DF2, all of them were too strong. RPBE's error is mostly that of NH₃ and two alkanes, which it binds too weakly or not at all. In rev-vdW-DF2, 7 differences between them of over 0.2 eV (0.61 on average) were 25% off, and 100% had the right sign. So rev-vdW-DF2 missed our pass mark (0.2 eV and 25%, with differences under 50% off and 85% right in sign). Trends between faces are barely tested. No measured case had a halogen, a precursor or a large ligand, or was on Mo or a compound.", "In all 26 whole reactions that were checked against tabulated enthalpies (of metal halides, carbonyls and RuO₄), all four methods put the way from the gaseous precursor to the film too far uphill, by a mean 1.6 to 1.9 eV a molecule (47% to 57% of the mean size). Their spread doesn't show this error, and how it's shared among the steps is unknown.", "A random 75 early fragments were searched again, about three times as hard and from another seed. In rev-vdW-DF2 that found a state over 0.1 eV lower (3% of a mean formation energy) in 6 of them, by at most 0.8 eV. The larger ones among them had had about 50 to 65 starts on PET-MAD, where later ones have 112."], "first_starts_that_became_something_else_on_PET-MAD": {"AlH(N(CH3)2)* + H*": 24}, "adsorption_energy_eV": {"reaction": "AlH2(N(CH3)2)(g) → AlH2(N(CH3)2)*", "rev-vdW-DF2": -2.51, "r²SCAN+rVV10": -2.76, "optB88-vdW": -2.48, "RPBE": -1.65, "range": "1.11 eV, 47% of their mean size (0.28 eV without RPBE)", "signs": "agree"}, "formation_energy_eV": {"reaction": "Al(solid) + 2 CH4(g) + NH3(g) → AlH2(N(CH3)2)* + 1.5 H2(g)", "rev-vdW-DF2": -0.14, "r²SCAN+rVV10": -0.02, "optB88-vdW": -0.32, "RPBE": 1.12, "range": "1.44 eV, 360% of their mean size (0.30 eV without RPBE)", "signs": "differ, but only by RPBE's"}, "desorption": {"about": "Whole, by detailed balance with an ideal gas, assuming that every collision sticks with no barrier, on 15 sites a nm². It may react sooner. The adsorbate's atoms vibrate harmonically on a rigid slab, with imaginary modes and those under 50 cm⁻¹ raised to that, which understates the entropy of what is loosely bound.", "°C": [200, 300, 400], "rev-vdW-DF2_zero_point_change_on_adsorbing_eV": 0.03, "free_energy_of_adsorption_at_10_Pa_eV": {"rev-vdW-DF2": [-1.13, -0.85, -0.57], "r²SCAN+rVV10": [-1.38, -1.1, -0.82], "optB88-vdW": [-1.09, -0.81, -0.54], "RPBE": [-0.27, 0.01, 0.29]}, "log10_rate_constant_per_s": {"rev-vdW-DF2": [-8.1, -3.5, -0.4], "r²SCAN+rVV10": [-10.7, -5.7, -2.3], "optB88-vdW": [-7.7, -3.2, -0.1], "RPBE": [1.1, 4.0, 6.1], "range": [11.8, 9.7, 8.4], "range_without_RPBE": [3.0, 2.5, 2.2]}}, "in_rev-vdW-DF2": {"bonded": "Al to 3 Al and 1 Zr; N to 1 Al; H to 1 Al", "bonds_to_the_slab_Å": {"Al1–Al(s)": [2.71, 2.91, 3.03], "Al1–Zr(s)": [2.91], "N6–Al(s)": [2.01], "H11–Al(s)": [1.74]}, "own_bonds_Å": {"Al1–N6": 1.99, "C2–N6": 1.48, "N6–C7": 1.48, "Al1–H11": 1.84, "Al1–H12": 1.61}, "bader_charge_e": -1.0, "bader_charges_e": {"Al1": 1.46, "C2": 0.29, "N6": -1.51, "C7": 0.29}, "work_function_eV": {"clean": 4.21, "with_it": 4.08}, "d_band_centre_of_the_bonded_atoms_when_clean_eV": 1.24, "largest_move_of_a_slab_atom_Å": 0.22, "wavenumbers_cm-1": "79 106 131 188 194 215 237 266 274 313 422 443 490 570 629 881 994 1020 1074 1092 1138 1202 1308 1384 1411 1417 1434 1436 1449 1778 2885 2897 2943 2960 2970 2993", "poses_and_their_eV_above_it_on_the_structures_mesh": [["Al to 3 Al and 1 Zr; N to 1 Al; H to 1 Al", 0.0], ["Al to 2 Al and 1 Zr; N to 1 Al; H to 1 Al", 0.04], ["Al to 2 Al and 1 Zr; N to 1 Al; H to 1 Al", 0.06], ["Al to 3 Al and 1 Zr; N to 1 Al; H to 1 Al", 0.11]], "structure_Å": "Al1 0.00 0.00 1.37; C2 -0.80 -2.57 2.50; H3 -1.72 -2.44 1.92; H4 -0.61 -3.65 2.61; H5 -0.95 -2.14 3.50; N6 0.34 -1.91 1.82; C7 1.55 -2.08 2.65; H8 2.41 -1.56 2.19; H9 1.81 -3.15 2.74; H10 1.40 -1.65 3.65; H11 -1.80 0.16 1.73; H12 0.58 0.89 2.58; Zr(s) 0.12 0.20 -1.52; Al(s) -0.38 2.66 -0.03; Al(s) -2.34 0.60 0.13; Al(s) 0.64 -2.42 -0.10"}, "run_times": ["a search for a fragment's poses with the learned potential PET-MAD (96 atoms): 622 s on 16 vCPUs (AMD EPYC).", "relaxations with a learned potential, and not DFT (96 atoms): 31 s on one shared H100.", "rev-vdW-DF2 relaxation of a slab, 6 runs (84 to 96 atoms): 34 to 164 s each on 16 vCPUs (AMD EPYC, Intel Xeon).", "rev-vdW-DF2 single point on a slab, with a search for lower electronic states, 4 runs (84 to 96 atoms): 63 to 272 s each on 16 vCPUs (AMD EPYC, Intel Xeon).", "r²SCAN+rVV10 single point on a slab, with a search for lower electronic states, 2 runs (84 to 96 atoms): 99 to 166 s each on 16 vCPUs (AMD EPYC, Intel Xeon).", "optB88-vdW single point on a slab, with a search for lower electronic states, 2 runs (84 to 96 atoms): 38 to 56 s each on 16 vCPUs (AMD EPYC).", "RPBE single point on a slab, with a search for lower electronic states, 2 runs (84 to 96 atoms): 31 to 33 s each on 16 vCPUs (AMD EPYC).", "rev-vdW-DF2 force constants of an adsorbate by finite differences in the DFT code, 2 runs (96 atoms): 559 to 588 s each on 16 vCPUs (AMD EPYC)."]}